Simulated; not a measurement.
{"formula": "TiPd5In4", "space_group": "P4/mmm", "property": "plasma frequency and Fermi velocity", "method": {"name": "r²SCAN", "program": "The DFT code and BoltzTraP2 26.3.1", "known_error": "In our tests on 28 metals, its plasma frequencies missed the measured ones by 13% in the median and were mostly too high, most of all in the magnets Fe and FeSn, at 1.7 and 2.6 times the measured."}, "notes": ["BoltzTraP2 interpolated the bands from 304 irreducible k-points. The sums over the Fermi surface are at 300 K, without spin–orbit coupling. The plasma frequency is Drude's, unscreened. All electrons are taken to have one mean free path λ, which isn't calculated. Correlations that make electrons heavier are left out."], "structure": {"cell": {"a": 3.267, "c": 16.044}, "sites": [["Ti", "1a", 0, 0, 0], ["Pd", "1d", 0.5, 0.5, 0.5], ["Pd", "2h", 0.5, 0.5, 0.087], ["Pd", "2h", 0.5, 0.5, 0.2978], ["In", "2g", 0, 0, 0.1933], ["In", "2g", 0, 0, 0.3979]], "relaxed_in": "r²SCAN", "starting_structure": "a calculated one from the Alexandria database"}, "values": {"plasma_frequency_eV": 4.66, "rms_fermi_velocity_1e5_m_per_s": 5.88, "resistivity_times_mean_free_path_1e-16_ohm_m2": 15.0, "lowest_plasma_frequency_eV": 2.3, "highest_plasma_frequency_eV": 5.47, "resistivity_times_mean_free_path_along_best_axis_1e-16_ohm_m2": 10.9, "resistivity_times_mean_free_path_along_worst_axis_1e-16_ohm_m2": 57.1}, "ground_state": {"method": "r²SCAN", "program": "dft", "energy_above_hull_meV_per_atom": 14, "magnetic_order": "none"}, "notes_on_the_results": {"notes": ["The plasma frequency is 5.47 eV in the ab plane and 2.30 along c, with a root mean square of 4.66. On their own k-mesh, these sums have 0.41 states per eV and atom at the Fermi level.", "The resistivity times λ is 10.9 × 10⁻¹⁶ Ω m² in the ab plane and 57.1 along c, with a harmonic mean of 15.0."]}, "run_times": {"this_property": ["r²SCAN single point with band energies (10 atoms, 288 k-points, bands at 56 k-points): 23 s on 4 vCPUs (AMD EPYC).", "r²SCAN single point with band energies, 4 runs (10 atoms, 288 k-points): from 10 s (bands at 128 k-points) to 25 s (bands at 320 k-points) on 16 vCPUs (AMD EPYC), summing to 71 s.", "BoltzTraP2, band interpolation and Boltzmann transport, 3 runs (10 atoms, 7 bands): from 4 s (56 irreducible k-points) to 8 s (304 irreducible k-points) on 4 vCPUs (Intel Xeon), summing to 18 s.", "Together these used 22 vCPU-minutes."]}}